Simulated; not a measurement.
{"formula": "HfTi5Pd6", "space_group": "Cmmm", "property": "Bader charges", "method": {"name": "r²SCAN, with Bader's analysis of the density", "program": "our DFT code", "known_error": "In our tests on over 100 crystals, our DFT code's and VASP's mean charges of an element differed by 0.01 e in the median, and by about 0.3 e at most, in perchlorates, where our DFT code's match a calculation with all the electrons."}, "notes": ["Sites are numbered by element in the order of the structure's list, and are given only where an element's atoms differ by 0.05 e or more.", "A Bader charge is not an oxidation state: in a salt it's usually smaller, and in an alloy it also counts how the atoms share the space.", "Our own script averages the atoms' charges, and gives any maximum of the density on a bond between two like atoms of a non-metal or metalloid to those atoms.", "Electrons between the atoms, as in an electride, count as an atom's unless the density has a maximum there.", "The values leave out spin–orbit coupling.", "The remaining notes are on the crystal's structure and ground state.", "r²SCAN can give a metal moments that are too large, or that the real one lacks, and can choose the wrong order."], "caution": "The crystal's structure or ground state is in some doubt; see the notes after the results.", "values": {"mean_charges_e": {"Hf": 1.49, "Ti": 1.23, "Pd": -1.28}, "charges_of_unlike_sites_e": {"Ti1": 1.26, "Ti2": 1.18, "Ti3": 1.28}, "mean_basin_volumes_Å3": {"Hf": 13.9, "Ti": 10.9, "Pd": 20.3}}, "structure": {"cell": {"a": 4.055, "b": 12.133, "c": 7.734}, "sites": [["Hf", "2a", 0, 0, 0], ["Ti", "2d", 0, 0, 0.5], ["Ti", "4i", 0, 0.3239, 0], ["Ti", "4j", 0, 0.3344, 0.5], ["Pd", "4l", 0, 0.5, 0.2509], ["Pd", "8n", 0, 0.1671, 0.2554]], "relaxed_in": "r²SCAN", "starting_structure": "a calculated one from the Alexandria database"}, "ground_state": {"method": "r²SCAN", "program": "our DFT code", "energy_above_hull_meV_per_atom": 62, "magnetic_order": "ferrimagnetic", "kind_of_order_is_decided_in_this_method": false}, "notes_on_the_results": {"notes": ["The remaining notes are on the crystal's structure and ground state.", "The magnetic order is undecided, since the lowest states are too close to rank with confidence."]}, "run_times": {"this_property": ["Our DFT code, r²SCAN single point with Bader charges (12 atoms, 576 k-points, spin-polarised): 89 s on 16 vCPUs (Intel Xeon)."]}}